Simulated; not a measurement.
{"formula": "Sb2Se3", "space_group": "Pnma", "property": "a dopant's or impurity's charge states, levels and formation energy", "of": {"defect": "interstitial Pd"}, "series": ["Guests between the atoms in Sb2Se3 (Pnma)", "Pd between the atoms in different crystals"], "results": {"r²SCAN+rVV10": {"method": {"name": "r²SCAN+rVV10 supercell at one k-point, searched from several starting structures in PBEsol, corrected for its size, and set against HSE06's band edges, with the energies of the states that are stable or nearly so from a larger supercell of 120 atoms at four k-points", "program": "VASP 6.6.1 for the supercells and the alignment of the band edges, and our DFT code for the host's permittivities, gap in HSE06 and competing phases, with our own scripts for the search, the relaxations and the size correction", "known_error": "As it's run here, against 10 measured levels of interstitials (all in Si or Ge), this method was 0.08 eV off on average, or 7% of the gap (18% at worst), where guessing mid-gap is 27% off. Any that it didn't find in the gap (2) count as at its edge. That passed our mark. As it's run here, against 33 measured levels of 4d and 5d metals on a site (21 in Si or Ge), this method was 0.18 eV off on average, or 14% of the gap (35% at worst), and mostly too high, where guessing mid-gap is 26% off. Any that it didn't find in the gap (5) count as at its edge. That passed our mark. The tests of the method as it's run here weren't blind: the calculation, and our rules for which values count, were refined after results on those cases had been seen, though nothing was fitted to them. Formation energies were checked only for 8 interstitial 3d metals in Si, and were 0.43 eV (16%) from measured ones on average, and mostly too low.", "formation_energies": "They are VASP's, all shifted by under 0.01 eV, which is our DFT code's difference from it on single points at a charge of 0, each with its own elements. That is because VASP's PAW files here are lighter."}, "values": {"host_band_gap_in_HSE06_eV": 1.41, "stable_charges": [4, 2, 0, -2], "further_charges_may_be_stable": true, "transition_levels": [{"charges": "+4/+2", "below_conduction_band_eV": 1.12}, {"charges": "+2/0", "above_valence_band_eV": 0.58, "below_conduction_band_eV": 0.83}, {"charges": "0/-2", "above_valence_band_eV": 0.95}], "formation_energy_with_fermi_level_at_valence_band_top_eV": {"+4": -0.63, "+3": -0.32, "+2": -0.05, "+1": 0.73, "0": 1.11, "-1": 2.26, "-2": 3.02}, "formation_energy_with_fermi_level_in_mid_gap_eV": 1.11, "growth_for_these_energies": {"favours_the_defect": "most", "chemical_potentials_from_elements_at_0_K_eV": {"Pd": -0.7}, "in_equilibrium_with": ["solid PdSe₂ (structure by analogy)", "solid PdSbSe from the Materials Project"]}}, "bader_charges": {"method": "Bader's partition of r²SCAN+rVV10's density in our DFT code, on VASP's structures and spins, in units of e. They are usually much smaller than formal charges.", "by_the_cell's_charge": {"+4": {"guest": 0.22, "nearest_neighbours": [{"element": "Sb", "count": 1, "mean_charge": 1.06, "in_the_perfect_crystal": 1.0}, {"element": "Se", "count": 5, "mean_charge": -0.51, "in_the_perfect_crystal": -0.68}]}, "+2": {"guest": 0.1, "nearest_neighbours": [{"element": "Sb", "count": 1, "mean_charge": 1.03, "in_the_perfect_crystal": 1.0}, {"element": "Se", "count": 4, "mean_charge": -0.58, "in_the_perfect_crystal": -0.68}]}, "0": {"guest": -0.12, "nearest_neighbours": [{"element": "Sb", "count": 2, "mean_charge": 0.97, "in_the_perfect_crystal": 1.01}, {"element": "Se", "count": 3, "mean_charge": -0.61, "in_the_perfect_crystal": -0.68}]}, "−2": {"nearest_neighbours": [{"element": "Sb", "count": 3, "mean_charge": 0.87, "in_the_perfect_crystal": 1.01}, {"element": "Se", "count": 3, "mean_charge": -0.64, "in_the_perfect_crystal": -0.66}]}}}, "second_code": {"method": "Our DFT code repeated the stable states in r²SCAN+rVV10 as single points on VASP's structures and spins, with its own PAW files and its own energies of the elements. It then searched each for a lower electronic state, with the spin free and the atoms held. The structures, the band edges, any change in a larger supercell and any hydrogen-like estimate are taken from the first calculation, so those aren't checked.", "levels_above_valence_band": {"(+4/+2)": {"difference_as_percent_of_the_gap": 0.4}, "(+2/0)": {"VASP_eV": 0.58, "dft_eV": 0.59, "difference_as_percent_of_the_gap": 0.5}, "(0/−2)": {"VASP_eV": 0.95, "dft_eV": 0.97, "difference_as_percent_of_the_gap": 1.1}}, "formation_energy_from_the_elements_in_mid_gap": {"VASP_eV": 0.41, "dft_eV": 0.41, "difference_as_percent": 0.0}, "search_by_charge": {"+4": "It found no state more than 0.05 eV lower.", "+2": "It found no state more than 0.05 eV lower.", "0": "It found no state more than 0.05 eV lower.", "−2": "It found no state more than 0.05 eV lower."}}, "g0w0": {"method": "Our DFT code ran G₀W₀ from r²SCAN, without spin–orbit coupling, on the host's own cell, with a k-mesh of 4×2×2, and on the defect's closed shells, with the supercell's 60 sites and one k-point. A closed shell's quasiparticle gives the level with the atoms held, and our own code corrects that for the cell's size, taking its charge as a point. VASP's energy of the relaxation that follows is added where an electron leaves, and subtracted where one arrives. A level that takes several electrons at once is the mean of its steps. These levels weren't converged in the cell's size or checked against measurements, and a d or f level can depend strongly on the functional from which G₀W₀ starts.", "host's_gap_eV": 1.41, "levels": {"(+4/+2)": {"r²SCAN+rVV10's_level_as_percent_of_HSE06's_gap": 20, "G₀W₀'s_level_above_its_valence_band_eV": 0.2, "as_percent_of_its_gap": 14, "steps": [{"from_charge": 4, "to_charge": 3, "G₀W₀'s_level_with_the_atoms_held_eV": 0.61, "r²SCAN+rVV10's_relaxation_energy_eV": 0.15}, {"from_charge": 2, "to_charge": 3, "G₀W₀'s_level_with_the_atoms_held_eV": 0.03, "r²SCAN+rVV10's_relaxation_energy_eV": 0.22, "change_in_a_larger_supercell_eV": -0.13}]}, "(+2/0)": {"r²SCAN+rVV10's_level_as_percent_of_HSE06's_gap": 41, "G₀W₀'s_level_above_its_valence_band_eV": 0.56, "as_percent_of_its_gap": 39, "steps": [{"from_charge": 2, "to_charge": 1, "G₀W₀'s_level_with_the_atoms_held_eV": 1.13, "r²SCAN+rVV10's_relaxation_energy_eV": 0.22, "change_in_a_larger_supercell_eV": -0.14}, {"from_charge": 0, "to_charge": 1, "G₀W₀'s_level_with_the_atoms_held_eV": 0.21, "r²SCAN+rVV10's_relaxation_energy_eV": 0.14, "change_in_a_larger_supercell_eV": -0.02}]}}}}, "HSE06": {"method": {"name": "HSE06 supercell at one k-point, with the atoms relaxed from where r²SCAN+rVV10 left them after a search in PBEsol, and corrected for its size, with r²SCAN+rVV10's changes of energy in a larger supercell of 120 atoms at four k-points", "program": "Our DFT code, after the semilocal runs in VASP 6.6.1, with our own scripts for the search, the relaxations and the size correction", "known_error": "As it's run here, against 9 measured levels of interstitials (all in Si or Ge), this method was 0.13 eV off on average, or 12% of the gap (28% at worst), where guessing mid-gap is 26% off. Any that it didn't find in the gap (2) count as at its edge. That missed our pass mark, since it lacked over a fifth of the levels. It gave no value for 1 more. As it's run here, against 33 measured levels of 4d and 5d metals on a site (21 in Si or Ge), this method was 0.12 eV off on average, or 10% of the gap (32% at worst), and mostly too high, where guessing mid-gap is 26% off. Any that it didn't find in the gap (6) count as at its edge. That passed our mark. The tests of the method as it's run here weren't blind: the calculation, and our rules for which values count, were refined after results on those cases had been seen, though nothing was fitted to them."}, "values": {"host_band_gap_eV": 1.44, "stable_charges": [4, 2, 0, -2], "further_charges_may_be_stable": true, "transition_levels": [{"charges": "+4/+2", "below_conduction_band_eV": 1.26}, {"charges": "+2/0", "above_valence_band_eV": 0.64, "below_conduction_band_eV": 0.8}, {"charges": "0/-2", "above_valence_band_eV": 1.04, "below_conduction_band_eV": 0.4}]}}, "DD-RSH-CAM": {"method": {"name": "DD-RSH-CAM supercell at one k-point, with the atoms relaxed from where r²SCAN+rVV10 left them after a search in PBEsol, and corrected for its size, with r²SCAN+rVV10's changes of energy in a larger supercell of 120 atoms at four k-points", "program": "Our DFT code, after the semilocal runs in VASP 6.6.1, with our own scripts for the search, the relaxations and the size correction", "known_error": "As it's run here, against 9 measured levels of interstitials (all in Si or Ge), this method was 0.23 eV off on average, or 20% of the gap (54% at worst), and mostly too high, where guessing mid-gap is 26% off. Any that it didn't find in the gap (2) count as at its edge. That missed our pass mark, since it lacked over a fifth of the levels. It gave no value for 1 more. As it's run here, against 31 measured levels of 4d and 5d metals on a site (21 in Si or Ge), this method was 0.17 eV off on average, or 13% of the gap (32% at worst), and mostly too high, where guessing mid-gap is 25% off. Any that it didn't find in the gap (6) count as at its edge. That passed our mark. It gave no value for 2 more. The tests of the method as it's run here weren't blind: the calculation, and our rules for which values count, were refined after results on those cases had been seen, though nothing was fitted to them."}, "values": {"host_band_gap_eV": 1.37, "stable_charges": [4, 2, 0, -2], "further_charges_may_be_stable": true, "transition_levels": [{"charges": "+4/+2", "above_valence_band_eV": 0.09, "below_conduction_band_eV": 1.28}, {"charges": "+2/0", "above_valence_band_eV": 0.61, "below_conduction_band_eV": 0.76}, {"charges": "0/-2", "above_valence_band_eV": 1.01, "below_conduction_band_eV": 0.36}]}}}, "formation_energy_from_the_elements_in_mid_gap": {"about": "The guest comes from its element at 0 K, and any atom that it replaces returns to its own, so no compound limits their chemical potentials. The Fermi level is in the middle of HSE06's gap, and each method has its own lowest charge there. The elements have r²SCAN's structures and magnetic orders in each method, but for weak moments and moves worth under 0.05 eV, and any change that r²SCAN found in a larger supercell is added in each. Unless it's noted otherwise, the r²SCAN and rev-vdW-DF2 values are VASP's, shifted by our DFT code's difference from it on single points in r²SCAN. The HSE06 value comes from the same code and supercells as its levels, with no dispersion forces. The rev-vdW-DF2 value comes from single points in VASP on r²SCAN's structures and spins, at each charge within 0.5 eV of the lowest in r²SCAN. HSE06's and rev-vdW-DF2's formation energies haven't been checked against measurements. HSE06's value rests on elemental Pd, and a hybrid is poorly suited to a metal with partly filled d bands.", "r²SCAN+rVV10": {"program": "VASP, shifted towards our DFT code", "charge": 0, "energy_eV": 0.41}, "HSE06": {"program": "our DFT code", "charge": 0, "energy_eV": 0.15, "by_charge_with_fermi_level_at_valence_band_top_eV": {"+4": -1.5, "+2": -1.13, "0": 0.15, "−2": 2.24}}, "rev-vdW-DF2": {"program": "VASP, shifted towards our DFT code", "charge": 0, "energy_eV": 0.38}, "agreement": {"on_the_sign": "they agree", "spread_eV": 0.26, "spread_as_percent_of_the_mean_size": 83}}, "explaining_quantities": {"about": "These are for the first supercell, and the charges that came out stable, except those whose energy is only an estimate. Each functional relaxes from the last one's structure, and stops once it's predicted to gain under 8 meV more (16 in r²SCAN, after its first step), so distances may be a few hundredths of an Å off its own minimum, or still the last one's. One k-point can split bonds that should be equal, by as much as 6% for a soft centre in a narrow gap, and so a splitting of that size doesn't show a real distortion. A guest's move off its site may be false too. Orbitals are Kohn–Sham ones at the supercell's one k-point, which misses the band edges, and count from that functional's own valence-band top with no correction for the cell's charge, so they aren't transition levels. The nearest atoms needn't all be bonded.", "host_band_edges_on_r²SCAN+rVV10's_structure_with_the_mean_potentials_aligned": {"r²SCAN+rVV10": {"valence_band_top_eV": 0.0, "conduction_band_bottom_eV": 1.09}, "HSE06": {"valence_band_top_eV": -0.21, "conduction_band_bottom_eV": 1.21}}, "host_static_permittivity_in_r²SCAN_principal_values": [12.8, 101.4, 108.6], "r²SCAN+rVV10": {"moments_and_shares": "within VASP's atomic spheres", "by_charge": {"+4": {"nearest_atoms_Å": {"Sb": [2.55], "Se": [2.57, 2.58, 2.59, 2.6, 2.6]}, "largest_move_of_a_host_atom_Å": 0.81, "the_cell's_moment_μB": 0, "highest_filled_orbital": {"eV": -0.08, "percent_on_the_guest": 2}, "lowest_empty_orbital": {"eV": 0.35, "percent_on_the_guest": 32}}, "+2": {"nearest_atoms_Å": {"Se": [2.5, 2.51, 2.53, 2.78], "Sb": [2.52]}, "largest_move_of_a_host_atom_Å": 0.69, "the_cell's_moment_μB": 0, "highest_filled_orbital": {"eV": 0.06, "percent_on_the_guest": 25}, "lowest_empty_orbital": {"eV": 0.83, "percent_on_the_guest": 32}}, "0": {"nearest_atoms_Å": {"Se": [2.45, 2.49, 2.51], "Sb": [2.6, 2.76]}, "largest_move_of_a_host_atom_Å": 0.25, "the_cell's_moment_μB": 0, "highest_filled_orbital": {"percent_on_the_guest": 27}, "lowest_empty_orbital": {"eV": 1.33, "percent_on_the_guest": 2}}, "-2": {"nearest_atoms_Å": {"Se": [2.54, 2.66, 2.69], "Sb": [2.63, 2.63, 2.79]}, "largest_move_of_a_host_atom_Å": 0.59, "the_cell's_moment_μB": 0, "highest_filled_orbital": {"eV": 0.47, "percent_on_the_guest": 15}, "lowest_empty_orbital": {"eV": 1.34, "percent_on_the_guest": 1}}}}, "HSE06": {"moments_and_shares": "Hirshfeld's and Voronoi's, in our DFT code", "by_charge": {"+4": {"nearest_atoms_Å": {"Sb": [2.55], "Se": [2.57, 2.57, 2.57, 2.57, 2.58]}, "largest_move_of_a_host_atom_Å": 0.81, "the_cell's_moment_μB": 0, "highest_filled_orbital": {"eV": -0.07, "percent_on_the_guest": 1}, "lowest_empty_orbital": {"eV": 0.76}}, "+2": {"nearest_atoms_Å": {"Se": [2.49, 2.5, 2.52, 2.85], "Sb": [2.5]}, "largest_move_of_a_host_atom_Å": 0.67, "the_cell's_moment_μB": 0, "highest_filled_orbital": {"eV": 0.0, "percent_on_the_guest": 6}, "lowest_empty_orbital": {"eV": 1.31}}, "0": {"nearest_atoms_Å": {"Se": [2.45, 2.5, 2.53], "Sb": [2.6, 2.74]}, "largest_move_of_a_host_atom_Å": 0.24, "the_cell's_moment_μB": 0, "highest_filled_orbital": {"eV": 0.24, "percent_on_the_guest": 19}, "lowest_empty_orbital": {"eV": 1.77, "percent_on_the_guest": 1}}, "-2": {"nearest_atoms_Å": {"Se": [2.57, 2.63, 2.66], "Sb": [2.6, 2.61, 2.79]}, "largest_move_of_a_host_atom_Å": 0.73, "the_cell's_moment_μB": 0, "highest_filled_orbital": {"eV": 0.47, "percent_on_the_guest": 11}, "lowest_empty_orbital": {"eV": 1.74, "percent_on_the_guest": 0}}}}, "DD-RSH-CAM": {"moments_and_shares": "Hirshfeld's and Voronoi's, in our DFT code", "by_charge": {"+4": {"nearest_atoms_Å": {"Sb": [2.55], "Se": [2.57, 2.57, 2.57, 2.58, 2.6]}, "largest_move_of_a_host_atom_Å": 0.8, "the_cell's_moment_μB": 0, "highest_filled_orbital": {"eV": -0.08, "percent_on_the_guest": 1}, "lowest_empty_orbital": {"eV": 0.7, "percent_on_the_guest": 20}}, "+2": {"nearest_atoms_Å": {"Se": [2.49, 2.5, 2.53, 2.86], "Sb": [2.51]}, "largest_move_of_a_host_atom_Å": 0.67, "the_cell's_moment_μB": 0, "highest_filled_orbital": {"eV": -0.03, "percent_on_the_guest": 3}, "lowest_empty_orbital": {"eV": 1.26, "percent_on_the_guest": 21}}, "0": {"nearest_atoms_Å": {"Se": [2.45, 2.5, 2.53], "Sb": [2.6, 2.75]}, "largest_move_of_a_host_atom_Å": 0.25, "the_cell's_moment_μB": 0, "highest_filled_orbital": {"eV": 0.17, "percent_on_the_guest": 17}, "lowest_empty_orbital": {"eV": 1.68, "percent_on_the_guest": 1}}, "-2": {"nearest_atoms_Å": {"Se": [2.57, 2.66, 2.69], "Sb": [2.62, 2.63, 2.81]}, "largest_move_of_a_host_atom_Å": 0.64, "the_cell's_moment_μB": 0, "highest_filled_orbital": {"eV": 0.52, "percent_on_the_guest": 10}, "lowest_empty_orbital": {"eV": 1.68, "percent_on_the_guest": 0}}}}}, "structure": {"host": {"relaxed_in": "r²SCAN+rVV10", "relaxed_by": "our DFT code", "cell": {"a": 12.011, "b": 3.989, "c": 11.609}, "sites": [["Sb", "4c", 0.0304, 0.25, 0.171], ["Sb", "4c", 0.3552, 0.25, 0.9615], ["Se", "4c", 0.0531, 0.25, 0.6286], ["Se", "4c", 0.2104, 0.25, 0.3061], ["Se", "4c", 0.3721, 0.25, 0.5542]], "starting_structure": "a measured one from the Crystallography Open Database"}, "defect_in_r²SCAN+rVV10": {"supercell_vectors_Å": [[0.0, 0.0, -11.609], [0.0, -11.966, 0.0], [-12.011, 0.0, 0.0]], "the_16_nearest_atoms_from_the_guest_by_charge_Å": {"+4": [["Sb", 0.69, -0.02, -2.46], ["Se", -1.06, 0.02, 2.34], ["Se", 1.67, -1.93, 0.43], ["Se", -1.84, 1.76, -0.51], ["Se", -1.86, -1.73, -0.54], ["Se", 1.69, 1.93, 0.42], ["Sb", -3.34, 0.03, 0.9], ["Sb", 2.86, 0.02, 2.65], ["Se", -0.12, 2.05, -3.74], ["Se", -0.11, -2.08, -3.73], ["Se", 3.16, -0.01, -2.91], ["Sb", 0.72, 4.0, -1.68], ["Sb", 0.69, -4.07, -1.68], ["Sb", 4.1, -1.95, -0.71], ["Sb", 4.14, 1.95, -0.69], ["Se", -0.87, -3.93, 2.4]], "+2": [["Se", -2.01, 1.32, -0.67], ["Se", -1.18, -0.49, 2.16], ["Sb", 0.63, -0.07, -2.44], ["Se", 1.58, -1.96, 0.28], ["Se", 1.84, 2.06, 0.31], ["Se", -2.19, -2.54, -0.72], ["Sb", -3.42, -0.58, 0.66], ["Sb", 2.75, -0.02, 2.48], ["Se", -1.01, 3.48, 2.25], ["Se", -0.22, 1.95, -3.8], ["Se", 3.09, -0.03, -3.01], ["Se", -0.19, -2.14, -3.79], ["Sb", 0.72, 3.96, -1.74], ["Sb", 4.0, -1.9, -0.86], ["Sb", 0.61, -4.1, -1.83], ["Sb", 4.2, 2.06, -0.81]], "0": [["Se", -0.84, -2.19, -0.69], ["Se", -0.81, 2.25, -0.7], ["Se", 2.11, 0.05, 1.35], ["Sb", -1.83, 0.09, 1.84], ["Sb", 0.43, 0.06, -2.73], ["Se", -3.94, 0.07, 0.05], ["Se", 3.06, -1.97, -1.59], ["Se", 3.05, 2.0, -1.58], ["Sb", -3.22, -1.92, -1.74], ["Se", -2.03, 0.05, -3.63], ["Sb", -3.2, 2.05, -1.74], ["Se", 0.04, 0.02, 4.25], ["Sb", 4.29, 0.02, -0.28], ["Se", 2.01, -3.94, 1.34], ["Sb", -1.81, -3.93, 1.62], ["Sb", 2.8, -1.99, 3.16]], "-2": [["Se", 1.08, 0.02, 2.3], ["Sb", 1.78, 1.76, -0.79], ["Sb", 1.78, -1.76, -0.82], ["Se", -1.69, -2.05, -0.07], ["Se", -1.68, 2.09, -0.07], ["Sb", -2.14, 0.03, -1.8], ["Se", 0.29, -2.01, -3.17], ["Se", 0.29, 2.09, -3.14], ["Se", -2.73, 0.05, 2.77], ["Se", 3.36, 0.0, -1.97], ["Sb", -0.01, -2.02, 3.91], ["Sb", 0.0, 2.1, 3.91], ["Se", 1.04, -3.9, 1.95], ["Se", 1.06, 3.97, 1.93], ["Sb", -3.95, -1.93, 1.42], ["Sb", 3.65, 0.0, 2.85]]}}}, "notes": {"on all the methods": ["Charges from +4 to −2 were calculated, in a supercell of 60 atoms whose images lie 11.6 Å apart. There, at one mean-value k-point, away from Γ, VASP relaxed 248 defect structures with PBEsol, and then, with r²SCAN+rVV10, the best at each charge that the defect held. A relaxation stops, often at its first step in the second functional, once it is predicted to gain under 4 meV more in the first or 8 meV in the second (16 after its first step), and that gain is counted. One that runs out of steps may have up to 50 meV left. The size correction (after Kumagai and Oba) uses a static permittivity of 13 to 109 by axis. Of the structures in PBEsol, 168 began from random places, at charges of +4, +3, +2, +1, 0, −1 and −2, and 56 of these came to no usable end. An earlier best structure at each such charge was also relaxed further in PBEsol, towards a tolerance of 0.2 meV. Where PBEsol left other forms near the best there, the lowest few were relaxed in r²SCAN+rVV10 too. Last, 14 in PBEsol began from the best structure of a nearby charge. That stage, with its finds carried to nearby charges, lowered the first supercell's own state by 0.06 eV at 0. Since the first supercell's size can decide between close structures, five more of them, at charges of +3, +2 and +1, were relaxed in r²SCAN+rVV10 in a larger one too. No clearly lower state came of that.", "Only its likeliest places and some random ones were calculated, so a lower one may have been missed.", "A guest that takes a host atom's site, and leaves that atom between the others, can count as this defect too, but the search often misses such forms. The values aren't compared with those of the two as separate defects, which may cost less.", "Only the nearest neighbours are listed, so longer bonds may be left out.", "Every value leaves out spin–orbit coupling, which in r²SCAN+rVV10 narrows the host's gap by 0.09 eV (8%).", "The host was relaxed with its symmetry kept. On a coarser k-mesh that both codes took, VASP's gap with the supercell's PAW files differs from our DFT code's in HSE06 by −0.030 eV (−2.1%), and in DD-RSH-CAM by −0.054 eV (−4.0%). The conduction-band bottom is set by our DFT code's gap, so depths below it from VASP's cells would change by as much against VASP's own.", "DD-RSH-CAM's share of exact exchange comes from the electronic permittivity in r²SCAN, and wasn't made self-consistent. Fitted to the screening in the random-phase approximation on r²SCAN's bands, its inverse range is 1.19 Å⁻¹.", "The search can still miss a lower structure. In 91 settled defects of a random sample, twelve further random starting structures at each charge that they held lowered the least energy at some Fermi level by over 0.1 eV in 11, in r²SCAN's first supercell. The median of those falls was 0.4 eV (17% of the gap), and the largest 1.9 eV. Counting unstable charges too, 27 of 424 states fell by over 0.1 eV. This record's search had one more round than was tested there, and how often that still misses a structure wasn't measured.", "At a charge of 0, the search's last stage replaced its earlier state, for a gain of under 0.5 eV. That earlier state could still be the lower in a larger supercell or a hybrid.", "To scale any error here, 0.1 eV is 7.1% of this crystal's gap in HSE06. The tests and other runs of ours that the methods' notes cite mostly used earlier builds of the programs."], "on r²SCAN+rVV10": ["Aligned by the mean electrostatic potential, HSE06's valence-band top lies 0.21 eV below r²SCAN+rVV10's, and its conduction-band bottom 0.12 eV above r²SCAN+rVV10's, whose gap is 1.09 eV with the supercell's settings. Unless it is said below, a deep level stays put while those edges move, so its depth changes by that edge's shift.", "With r²SCAN+rVV10, VASP also relaxed the states that are stable or nearly so in a larger supercell, of 120 atoms whose images lie 16.7 Å apart, and corrected them likewise. That changed their energies by +0.49 eV at +4, +0.31 eV at +3, +0.17 eV at +2, +0.04 eV at +1, +0.02 eV at 0, +0.02 eV at −1 and −0.01 eV at −2. In that cell they and the perfect crystal were last relaxed with four k-points in place of one, which by itself changed their energies by up to 0.02 eV. The results include those changes, while the structures and the relaxation that follows a capture are the first cell's. Any other charge takes the change of the nearest one that was repeated. Counting from the valence-band top, the first cell alone gave (+4/+2) at 0.44 eV; (+2/0) at 0.66 eV; (0/−2) at 0.97 eV. A still larger cell might move (+4/+2) by up to as much again, either way.", "The level (+4/+2) takes more than one electron at once, but there the charge +3 lies 0.03 eV higher, so near that a negative U isn't shown. The level (+2/0) takes more than one electron at once (negative U), and there the charge +1 lies 0.20 eV higher. The level (0/−2) takes more than one electron at once (negative U), and there the charge −1 lies 0.20 eV higher.", "At a charge of +2, it has 4 Se at 2.50 to 2.78 Å and 1 Sb at 2.52 Å. At a charge of +4, it has 1 Sb at 2.55 Å and 5 Se at 2.57 to 2.60 Å, and one Sb atom has moved 0.8 Å away from it. At a charge of 0, it has 3 Se at 2.45 to 2.51 Å and 2 Sb at 2.60 to 2.76 Å. At a charge of −2, it has 3 Se at 2.54 to 2.69 Å and 3 Sb at 2.63 to 2.79 Å.", "From its element at 0 K, whatever else that would form, it costs 0.70 eV less.", "At a charge of −2 the defect can capture a hole from the valence-band top, which frees 0.76 eV. The atoms then move, by 3.8 amu^½ Å in mass-weighted distance, and give 0.20 eV to phonons, so the emission peaks at 0.56 eV. Of that relaxation, 0.06 eV is the correction for the cell's size, mostly for the ions' polarisation beyond it. The motion and its forces are only those within the cell. By the forces that set off that motion, the phonons' mean energy is 14 meV, and so the Huang–Rhys factor is 14. That makes the band 0.13 eV wide at half its height in the cold, and 0.24 eV at 300 K. The two states' parabolas cross 0.39 eV up, which is the classical barrier to capture without light. Any error in HSE06's gap passes into these energies. This capture is at the level (−1/−2), 0.76 eV above the valence-band top and 0.65 eV below the conduction-band bottom. That isn't among the levels above, since the state at a charge of −1 misses being stable by 0.20 eV where it comes nearest. In that state, with one unpaired electron and 56% of the atoms' spin on one Pd, two Sb and three Se, it has 3 Se at 2.50 to 2.68 Å and 3 Sb at 2.68 to 2.98 Å. Stiff modes rule the phonons' mean energy, so the Huang–Rhys factor is a lower bound. This isn't the light of a transition within Pd's own d or f shells, which wasn't calculated. In our tests of an earlier version of this method in GaN, emission peaks were 0.15 to 0.9 eV too low, or 4 to 26% of its gap.", "At a charge of +2 at least one starting structure didn't settle, or moved atoms too far out for this cell, and is left out. Where Pd has a partly filled d or f shell, its levels are less sure, since r²SCAN misplaces such a shell. That near the valence-band top, and at so high a charge, (+4/+2) may not lie in the gap at all, given the error of the correction for the cell's size.", "With the Fermi level less than 0.16 eV above the valence-band top its energy is below zero, so it would form until it had pushed the Fermi level back.", "The chemical potentials rest on energies at 0 K in r²SCAN+rVV10, by our DFT code, of the elements, the host and any competing phases, each relaxed within its symmetry and searched for lower magnetic states in small cells. Those phases were picked from lists of known and predicted crystals by earlier calculations and learned potentials' estimates, so one may have been missed. Unmeasured cells that seem to be only the host with a little of the guest weren't counted."], "on HSE06": ["Our DFT code then relaxed the perfect cell and eight of the defect's structures in HSE06, on the same lattice but without dispersion forces. The perfect cell's atoms moved by up to 0.03 Å, which gained 0.14 eV, and the defect's structures were given the same moves beforehand. The valence-band top and the gap of 1.44 eV are HSE06's by our DFT code for the crystal's own cell, whose atoms were relaxed likewise, but on a k-mesh and with its symmetry kept. That widened the gap by 0.03 eV.", "At each structure's end our DFT code searched for a lower electronic state, with the net spin free. The atoms were held in that search, so it can miss a state that is lower only once they have moved. For the states that count it found none more than 0.03 eV lower.", "With r²SCAN+rVV10, VASP also relaxed the states that are stable or nearly so in a larger supercell, of 120 atoms whose images lie 16.7 Å apart, and corrected them likewise. That changed their energies by +0.49 eV at +4, +0.31 eV at +3, +0.17 eV at +2, +0.04 eV at +1, +0.02 eV at 0, +0.02 eV at −1 and −0.01 eV at −2. In that cell they and the perfect crystal were last relaxed with four k-points in place of one, which by itself changed their energies by up to 0.02 eV. HSE06 wasn't run in that cell, and its energies at those charges are given the same changes. A still larger cell might move a level by up to as much again, either way. Any other charge takes the change of the nearest one that was repeated.", "As the Fermi level rises through the gap, the defect's charge goes from +4 to +2, then 0, then −2. (+4/+2) lies 0.18 eV above the valence-band top and 1.26 eV below the conduction-band bottom. It takes more than one electron at once, but there the charge +3 lies 0.07 eV higher, so near that a negative U isn't shown. (+2/0) lies 0.64 eV above the valence-band top and 0.80 eV below the conduction-band bottom. It takes more than one electron at once (negative U), and there the charge +1 lies 0.17 eV higher. (0/−2) lies 1.04 eV above the valence-band top and 0.40 eV below the conduction-band bottom. It takes more than one electron at once (negative U), and there the charge −1 lies 0.29 eV higher.", "Counting from the valence-band top, the study from r²SCAN+rVV10's energies, in HSE06's gap of 1.41 eV on r²SCAN's structure, has (+4/+2) at 0.29 eV; (+2/0) at 0.58 eV; (0/−2) at 0.96 eV.", "At a charge of +2, it has 4 Se at 2.49 to 2.85 Å and 1 Sb at 2.50 Å. At a charge of +4, it has 1 Sb at 2.55 Å and 5 Se at 2.57 Å, and one Sb atom has moved 0.8 Å away from it. At a charge of 0, it has 3 Se at 2.45 to 2.53 Å and 2 Sb at 2.60 to 2.74 Å. At a charge of −2, it has 3 Se at 2.57 to 2.66 Å and 3 Sb at 2.60 to 2.79 Å, and 2 Sb atoms have moved 0.7 Å off their sites.", "The defect's own relaxation in HSE06 gained 0.05 eV at +4, 0.03 eV at +3, 0.04 eV at +2, 0.04 eV at +1, 0.01 eV at 0, 0.02 eV at −1 and 0.09 eV at −2.", "The following capture's numbers are only for information, and aren't settled, since one of its two states isn't counted as stable. At a charge of −2 the defect can capture a hole from the valence-band top, which frees 0.75 eV. The atoms then move, by 5.9 amu^½ Å in mass-weighted distance, and give 0.29 eV to phonons, so the emission peaks at 0.46 eV. Of that relaxation, 0.07 eV is the correction for the cell's size, mostly for the ions' polarisation beyond it. The motion and its forces are only those within the cell. By the forces that set off that motion, the phonons' mean energy is 13 meV, and so the Huang–Rhys factor is 22. That makes the band 0.15 eV wide at half its height in the cold, and 0.29 eV at 300 K. The two states' parabolas cross 0.18 eV up, which is the classical barrier to capture without light. Any error in HSE06's gap passes into these energies. This capture is at the level (−1/−2), 0.75 eV above the valence-band top and 0.69 eV below the conduction-band bottom. That isn't among the levels above, since the state at a charge of −1 misses being stable by 0.29 eV where it comes nearest. In that state, with one unpaired electron and 50% of the atoms' spin on two Sb, one Pd and two Se, it has 3 Se at 2.50 to 2.69 Å and 3 Sb at 2.68 to 3.01 Å.", "At a charge of +2 at least one starting structure didn't settle, or moved atoms too far out for this cell, and is left out. Where Pd has a partly filled d or f shell, its levels are less sure, since its starting structures and spins come from semilocal functionals, and a hybrid too can misplace such a shell. That near the valence-band top, and at so high a charge, (+4/+2) may not lie in the gap at all, given the error of the correction for the cell's size."], "on DD-RSH-CAM": ["Our DFT code then relaxed the perfect cell and eight of the defect's structures in DD-RSH-CAM, on the same lattice but without dispersion forces. The perfect cell's atoms moved by up to 0.03 Å, which gained 0.07 eV, and the defect's structures were given the same moves beforehand. The valence-band top and the gap of 1.37 eV are DD-RSH-CAM's by our DFT code for the crystal's own cell, whose atoms were relaxed likewise, but on a k-mesh and with its symmetry kept. That widened the gap by 0.02 eV. DD-RSH-CAM's share of exact exchange falls from 100% at short range to 7% at long range, which is the inverse of the crystal's electronic permittivity, and is half way between at 0.4 Å.", "At each structure's end our DFT code searched for a lower electronic state, with the net spin free. The atoms were held in that search, so it can miss a state that is lower only once they have moved. For the states that count it found none more than 0.03 eV lower.", "With r²SCAN+rVV10, VASP also relaxed the states that are stable or nearly so in a larger supercell, of 120 atoms whose images lie 16.7 Å apart, and corrected them likewise. That changed their energies by +0.49 eV at +4, +0.31 eV at +3, +0.17 eV at +2, +0.04 eV at +1, +0.02 eV at 0, +0.02 eV at −1 and −0.01 eV at −2. In that cell they and the perfect crystal were last relaxed with four k-points in place of one, which by itself changed their energies by up to 0.02 eV. DD-RSH-CAM wasn't run in that cell, and its energies at those charges are given the same changes. A still larger cell might move a level by up to as much again, either way. Any other charge takes the change of the nearest one that was repeated.", "As the Fermi level rises through the gap, the defect's charge goes from +4 to +2, then 0, then −2. (+4/+2) lies 0.09 eV above the valence-band top and 1.28 eV below the conduction-band bottom. It takes more than one electron at once, but there the charge +3 lies 0.05 eV higher, so near that a negative U isn't shown. (+2/0) lies 0.61 eV above the valence-band top and 0.76 eV below the conduction-band bottom. It takes more than one electron at once, but there the charge +1 lies 0.07 eV higher, so near that a negative U isn't shown. (0/−2) lies 1.01 eV above the valence-band top and 0.36 eV below the conduction-band bottom. It takes more than one electron at once (negative U), and there the charge −1 lies 0.24 eV higher.", "Counting from the valence-band top, the study from r²SCAN+rVV10's energies, in HSE06's gap of 1.4 eV, has (+4/+2) at 0.29 eV; (+2/0) at 0.58 eV; (0/−2) at 0.96 eV. That puts (+4/+2) 1.12 eV, (+2/0) 0.83 eV and (0/−2) 0.46 eV below HSE06's conduction-band bottom.", "At a charge of +2, it has 4 Se at 2.49 to 2.86 Å and 1 Sb at 2.51 Å. At a charge of +4, it has 1 Sb at 2.55 Å and 5 Se at 2.58 Å, and one Sb atom has moved 0.8 Å away from it. At a charge of 0, it has 3 Se at 2.45 to 2.53 Å and 2 Sb at 2.60 to 2.75 Å. At a charge of −2, it has 3 Se at 2.57 to 2.69 Å and 3 Sb at 2.62 to 2.81 Å.", "The defect's own relaxation in DD-RSH-CAM gained 0.03 eV at +4, 0.02 eV at +3, 0.04 eV at +2, 0.04 eV at +1, 0.01 eV at 0, 0.01 eV at −1 and 0.04 eV at −2.", "The following capture's numbers are only for information, and aren't settled, since one of its two states isn't counted as stable. At a charge of +2 the defect can capture an electron from the conduction-band bottom, which frees 0.69 eV. The atoms then move, by 4.7 amu^½ Å in mass-weighted distance, and give 0.27 eV to phonons, so the emission peaks at 0.42 eV. Of that relaxation, 0.05 eV is the correction for the cell's size, mostly for the ions' polarisation beyond it. The motion and its forces are only those within the cell. By the forces that set off that motion, the phonons' mean energy is 17 meV, and so the Huang–Rhys factor is 16. That makes the band 0.16 eV wide at half its height in the cold, and 0.28 eV at 300 K. The two states' parabolas cross 0.16 eV up, which is the classical barrier to capture without light. Any error in DD-RSH-CAM's gap passes into these energies. This capture is at the level (+2/+1), 0.68 eV above the valence-band top and 0.69 eV below the conduction-band bottom. That isn't among the levels above, since the state at a charge of +1 misses being stable by 0.07 eV where it comes nearest. In that state, with one unpaired electron and 48% of the atoms' spin on one Pd, it has 1 Sb at 2.57 Å and 4 Se at 2.57 to 2.70 Å.", "At a charge of +2 at least one starting structure didn't settle, or moved atoms too far out for this cell, and is left out. Where Pd has a partly filled d or f shell, its levels are less sure, since its starting structures and spins come from semilocal functionals, and a hybrid too can misplace such a shell. That near the valence-band top, and at so high a charge, (+4/+2) may not lie in the gap at all, given the error of the correction for the cell's size."]}, "run_times": ["HSE06 single point, with a search for lower states, in our DFT code, 2 runs (60 to 61 atoms): 369 to 595 s each on 8 vCPUs (Intel Xeon).", "HSE06 relaxation, with a search for lower states, in our DFT code, 9 runs (60 to 61 atoms): 395 to 1,357 s each on 8 vCPUs (AMD EPYC, Intel Xeon).", "HSE06 band edges of the host in our DFT code, 2 runs (20 atoms): 41 to 64 s each on 16 vCPUs (AMD EPYC, Intel Xeon).", "HSE06 relaxation of the host's own cell in our DFT code (20 atoms): 90 s on 8 vCPUs (AMD EPYC).", "DD-RSH-CAM single point, with a search for lower states, in our DFT code, 2 runs (60 to 61 atoms): 655 to 1,598 s each on 8 vCPUs (AMD EPYC, Intel Xeon).", "DD-RSH-CAM relaxation, with a search for lower states, in our DFT code, 9 runs (60 to 61 atoms): 575 to 3,539 s each on 8 vCPUs (AMD EPYC, Intel Xeon).", "DD-RSH-CAM band edges of the host in our DFT code, 2 runs (20 atoms): 62 to 90 s each on 16 vCPUs (AMD EPYC, Intel Xeon).", "DD-RSH-CAM relaxation of the host's own cell in our DFT code (20 atoms): 147 s on 8 vCPUs (AMD EPYC).", "HSE06 single point of a reference in our DFT code (1 atoms): 12 s on 8 vCPUs (AMD EPYC).", "r²SCAN+rVV10 single point, with a search for lower states, in our DFT code, 5 runs (60 to 61 atoms): 67 to 214 s each on 8 vCPUs (AMD EPYC, Intel Xeon).", "r²SCAN+rVV10 single point of a reference in our DFT code (1 atoms): 4 s on 8 vCPUs (AMD EPYC).", "G₀W₀ of the host in our DFT code (20 atoms): 87 s on 16 vCPUs (Intel Xeon).", "G₀W₀ of a doped supercell in our DFT code, 3 runs (61 atoms): 95 to 167 s each on 16 vCPUs (AMD EPYC)."]}